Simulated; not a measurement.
{"formula": "Y3Mg3RhCuZn", "space_group": "P-6", "property": "relaxed structure and formation energy", "method": {"name": "r²SCAN", "program": "dft", "known_error": "On alloys and other crystals with few anions or none in our tests, it missed measured formation enthalpies by 0.05 eV per atom and volumes by 1.5% on average. Its competing phases and elements may have used any of our builds. Put on one zero, their energies agreed within 0.13 meV per atom in nine of ten, but about one magnetic run in fifty ended in another state."}, "notes": ["A learned potential took the relaxation's first steps, and DFT finished it. No distortion of lower symmetry was looked for, except any that an order of spins or orbitals brings, so the crystal may be unstable against one.", "The hull is built from a list of measured and predicted phases of these elements, in the same method. Most of those were relaxed by a learned potential and then loosely by DFT, which in a few left the potential's cell as it was.", "In our tests the cohesive energies of 22 transition metals missed by 0.4 eV per atom on average, and a compound carries its elements' errors in proportion.", "The states at the Fermi level are averaged over about 0.1 eV.", "The formation energy is relative to hcp Y (ferromagnetic in r²SCAN, unlike the real metal; the moments lower that metal by about 40 meV per Y atom), hcp Mg, fcc Rh, fcc Cu and hcp Zn.", "Our list of phases has no other structure of this formula, so none was compared."], "values": {"formation_energy_eV_per_atom": -0.403, "energy_above_hull_meV_per_atom": 0, "cohesive_energy_eV_per_atom": 3.55, "band_gap_eV": 0.0, "states_at_fermi_level_per_eV_per_atom": 0.82, "unenhanced_sommerfeld_coefficient_mJ_per_K2_per_mol_of_atoms": 1.94, "density_g_per_cm3": 4.89, "volume_Å3_per_atom": 21.58, "magnetic_order": "none", "dimensions_of_bonding": 3, "is_polar": false, "nearest_neighbours_Å": {"Mg–Cu": 2.68, "Mg–Zn": 2.9, "Y–Rh": 2.91}, "neighbours": {"Y": "2 Rh at 2.91 Å, 2 Zn at 3.11 Å, 1 Cu at 3.13 Å and 6 Mg (2 at 3.26, 2 at 3.32 and 2 at 3.40 Å)", "Mg": "2 Cu at 2.68 Å, 1 Zn at 2.90 Å, 1 Rh at 2.95 Å, 2 Mg at 3.17 Å and 6 Y (2 at 3.26, 2 at 3.32 and 2 at 3.40 Å)", "Rh": "6 Y at 2.91 Å and 3 Mg at 2.95 Å", "Cu": "6 Mg at 2.68 Å and 3 Y at 3.13 Å", "Zn": "3 Mg at 2.90 Å and 6 Y at 3.11 Å"}, "shortest_distances_of_other_pairs_Å": {"Y–Y": 3.72, "Rh–Rh": 3.92, "Cu–Cu": 3.92, "Zn–Zn": 3.92}, "lowest_mixture_of_other_formulas": [{"formula": "Y3Mg3CuZn2", "space_group": "P-62m", "share_of_atoms": 0.5, "formation_energy_eV_per_atom": -0.284, "structure_is_from": "OQMD"}, {"formula": "YMgRh", "space_group": "Pnma", "share_of_atoms": 0.333, "formation_energy_eV_per_atom": -0.664, "structure_is_by_analogy": true}, {"formula": "Y2MgCu2", "space_group": "P4/mbm", "share_of_atoms": 0.106, "formation_energy_eV_per_atom": -0.232, "structure_is_from": "the Materials Project"}, {"formula": "Y5Mg13Cu5", "space_group": "Cmcm", "share_of_atoms": 0.061, "formation_energy_eV_per_atom": -0.157, "structure_is_from": "the Materials Project"}], "energy_above_that_mixture_meV_per_atom": -5}, "structure": {"cell": {"a": 7.565, "c": 3.919}, "sites": [["Y", "3j", 0.3125, 0.0701, 0], ["Mg", "3k", 0.0887, 0.6617, 0.5], ["Rh", "1b", 0, 0, 0.5], ["Cu", "1c", "1/3", "2/3", 0], ["Zn", "1f", "2/3", "1/3", 0.5]], "relaxed_in": "r²SCAN", "before_relaxation": {"source": "a calculated one from the Open Quantum Materials Database", "space_group": "P-6", "cell": {"a": 7.562, "c": 3.956}, "sites": [["Y", "3j", 0.313, 0.07, 0], ["Mg", "3k", 0.0877, 0.6642, 0.5], ["Rh", "1b", 0, 0, 0.5], ["Cu", "1c", "1/3", "2/3", 0], ["Zn", "1f", "2/3", "1/3", 0.5]]}}, "notes_on_the_results": {"notes": ["No lower state came from starting with parallel or opposed spins."]}, "run_times": {"relaxation_and_ground_state": ["The learned potential PET-MAD, first guess at the structure, which DFT may not use (9 atoms): 16 s on 4 vCPUs (AMD EPYC).", "r²SCAN single point, 9 runs (9 atoms): from 12 s (225 k-points, light settings) to 36 s (225 k-points, spin-polarised, light settings) on 4 vCPUs (AMD EPYC), summing to 3.4 min.", "r²SCAN single point, 10 runs (spin-polarised, light settings): from 12 s (18 atoms, 5×5×5 k-mesh) to 58 s (18 atoms, 162 k-points) on 16 vCPUs (AMD EPYC), summing to 4.6 min.", "r²SCAN relaxation, 2 runs (9 atoms): 12 s (250 k-points, 6 steps) and 13 s (637 k-points, 5 steps) on 16 vCPUs (AMD EPYC).", "r²SCAN single point with band energies (9 atoms, 270 k-points, bands at 152 k-points): 14 s on 16 vCPUs (AMD EPYC).", "Together these used 99 vCPU-minutes."]}}